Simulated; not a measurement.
{"formula": "AgVO3", "space_group": "Cm", "property": "piezoelectric response", "method": {"name": "r²SCAN, from the Berry phases and stresses of strained cells, the Born charges and the vibrations at Γ, at 0 K", "program": "dft", "known_error": "In our tests of r²SCAN on three crystals like wurtzite, d₃₃ was 2 to 20% from the measured one, and a soft crystal's coefficients, or those whose electrons' and atoms' parts largely cancel, can be much further off."}, "notes": ["The coefficients are the independent ones of one domain, in Voigt's notation, with x along a and y in the plane of a and b. e is for a held strain, and d for a free crystal.", "The remaining notes are on the crystal's structure and ground state.", "r²SCAN puts Cu's and Ag's filled d levels too high, so such a compound's gap is typically 0.8 to 1.5 eV too narrow, and can close."], "caution": "Some of these results are doubtful; see the notes after them.", "values": {"largest_longitudinal_e_C_per_m2": 0.24, "largest_longitudinal_d_pC_per_N": null, "largest_shear_d_pC_per_N": null, "size_of_hydrostatic_d_pC_per_N": 0.7, "largest_longitudinal_g_mV_m_per_N": null, "largest_thickness_coupling_k2_percent": 0.2, "largest_shear_thickness_coupling_k2_percent": null, "largest_clamped_film_e31f_C_per_m2": null, "largest_harvesting_figure_GPa": null, "e_C_per_m2": {"e11": 0.0, "e12": 0.11, "e13": 0.14, "e15": -0.02, "e24": 0.3, "e26": 0.0, "e31": 0.0, "e32": 0.02, "e33": -0.06, "e35": 0.01}, "d_pC_per_N": null, "elastic_constants_GPa": {"C11": 87.1, "C12": 74.9, "C13": 61.7, "C22": 245, "C23": 97.3, "C33": 111, "C44": 9.7, "C55": 32.0, "C66": 14.9, "C15": 7.6, "C25": 12.8, "C35": -3.4, "C46": 8.9}}, "structure": {"cell": {"a": 18.106, "b": 3.553, "c": 8.012, "beta": 104.64}, "sites": [["Ag", "2a", 0, 0, 0], ["Ag", "2a", 0.0988, 0, 0.7311], ["Ag", "2a", 0.2973, 0, 0.9079], ["Ag", "2a", 0.5508, 0, 0.3697], ["V", "2a", 0.2294, 0, 0.4303], ["V", "2a", 0.4205, 0, 0.6383], ["V", "2a", 0.6772, 0, 0.0944], ["V", "2a", 0.8719, 0, 0.3021], ["O", "2a", 0.1428, 0, 0.4645], ["O", "2a", 0.2005, 0, 0.1529], ["O", "2a", 0.2894, 0, 0.6247], ["O", "2a", 0.3601, 0, 0.3651], ["O", "2a", 0.4279, 0, 0.8517], ["O", "2a", 0.5129, 0, 0.6302], ["O", "2a", 0.5852, 0, 0.104], ["O", "2a", 0.6712, 0, 0.8814], ["O", "2a", 0.7389, 0, 0.3607], ["O", "2a", 0.8126, 0, 0.1024], ["O", "2a", 0.8989, 0, 0.575], ["O", "2a", 0.9587, 0, 0.27]], "relaxed_in": "r²SCAN", "starting_structure": "a calculated one from the Materials Project"}, "ground_state": {"method": "r²SCAN", "program": "dft", "energy_above_hull_meV_per_atom": 0, "magnetic_order": "none"}, "notes_on_the_results": {"notes": ["The longitudinal e is largest in size along (x, y, z) = (0.16, 0.82, 0.55), at +0.24 C/m². Of that, −0.01 comes from the electrons with the atoms held, and +0.25 from the atoms' shifts.", "A plate's most nearly longitudinal thickness vibration has a coupling k² of up to 0.2%, with the plate's normal along (x, y, z) = (0.18, 0.68, 0.71). Along it, the static permittivity with the cell held is 16.4, and the stiffness against stretching is 150 GPa. A shear thickness vibration's k² is too unsure to count as a result, since a small error in the forces would change it by more than a quarter.", "A clamped film's transverse coefficient e₃₁,f is too unsure to count as a result, since a small error in the forces would change it by more than a quarter.", "The strain coefficients d are too unsure to count one by one, since together they would change by more than a quarter with C₁₁, C₂₂, … C₆₆ each 1 GPa stiffer and the vibrations stiffer by their likely error. Most of that change comes from the vibrations, the lowest of which is at 50 cm⁻¹. So stiffened, the largest longitudinal d would be 14.3 pC/N, a plate's largest voltage coefficient g would be 87.3 mV m/N and the largest shear coefficient would be 37.3 pC/N. The hydrostatic coefficient, which is the polarisation that an equal pressure on all sides gives, is less sensitive, and is 0.7 pC/N in size.", "Those oversensitive figures came out as follows: the shear k² 9.0%, e₃₁,f 0.70 C/m², e₃₁,f²/ε 2.4 GPa, the largest longitudinal d 30.6 pC/N, a plate's largest g 178.8 mV m/N and the largest shear coefficient 79.9 pC/N."]}, "run_times": {"this_property": ["r²SCAN DFPT Γ-point phonons, permittivity and Born charges with their ground state (20 atoms, 80 k-points, further k-points of its own for the field's response): 7 s on one H100 GPU.", "r²SCAN single point with Berry-phase polarisation, 9 runs (20 atoms, 400 k-points): 1.8 to 4.0 min each on 16 vCPUs (AMD EPYC), summing to 25 min.", "Together these used 6.6 vCPU-hours and 7 s of an H100."]}}